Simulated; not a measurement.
{"formula": "FeAsSe", "space_group": "P2_1/c", "property": "electric field gradients and quadrupole couplings", "method": {"name": "r²SCAN", "program": "dft", "known_error": "In our tests on 74 crystals, 83 quadrupole couplings of various elements lay typically 10% from the measured ones, and within 25% four times in five, though small ones can be far off."}, "notes": ["The gradients are for atoms at rest. Vzz is the tensor's principal value of largest size. A coupling is the size of eQVzz/h, for the isotope's tabulated quadrupole moment Q (Stone, IAEA, INDC(NDS)-0833, 2021)."], "values": {"sites": {"Fe": {"Vzz_1e21_V_per_m2": -5.51, "asymmetry": 0.28}, "As": {"Vzz_1e21_V_per_m2": 24.1, "asymmetry": 0.28, "Vzz_axis": "towards a neighbouring Se", "isotope": "75As", "quadrupole_coupling_size_MHz": 182, "highest_NQR_line_MHz": 92.0}, "Se": {"Vzz_1e21_V_per_m2": -11.4, "asymmetry": 0.29}}}, "structure": {"cell": {"a": 5.897, "b": 5.838, "c": 5.937, "beta": 112.9}, "sites": [["Fe", "4e", 0.2242, 0.0002, 0.2091], ["As", "4e", 0.3571, 0.6362, 0.123], ["Se", "4e", 0.1558, 0.1313, 0.8218]], "relaxed_in": "r²SCAN", "starting_structure": "a calculated one from the Materials Project"}, "ground_state": {"method": "r²SCAN", "program": "dft", "energy_above_hull_meV_per_atom": 82, "magnetic_order": "none"}, "notes_on_the_results": {"notes": ["By Löwdin's projections, As's p orbital along the axis of Vzz holds 0.91 electrons, and the two across it 1.24 each on average. These counts move charge from anions to cations, so they compare only between sites with like neighbours, and to about 0.03 electron. In our tests such counts followed large changes of a gradient, but not always those of about 10%.", "The remaining notes are on the crystal's structure and ground state.", "At its size, the gap in r²SCAN is typically 20 to 40% too narrow, by our tests, and can be under half the real one."]}, "run_times": {"this_property": ["r²SCAN single point with electric field gradients (12 atoms, 192 k-points): 24 s on 4 vCPUs (AMD EPYC).", "r²SCAN single point (12 atoms, 192 k-points): 34 s on 4 vCPUs (AMD EPYC).", "Together these used 3.9 vCPU-minutes."]}}